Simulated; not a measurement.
{"formula": "YCo3B2", "space_group": "P6/mmm", "property": "electric field gradients and quadrupole couplings", "method": {"name": "r²SCAN", "program": "dft", "known_error": "In our tests on 74 crystals, none a known magnet or with a U, 83 quadrupole couplings lay typically 10% from the measured ones, but small ones can be far off, and in four salts with nearly degenerate d orbitals Fe's Mössbauer splittings were mostly 1.6 to 3 times too large."}, "notes": ["The gradients are for atoms at rest. Vzz is the tensor's principal value of largest size. A coupling is the size of eQVzz/h, for the isotope's tabulated quadrupole moment Q (Stone, IAEA, INDC(NDS)-0833, 2021).", "The remaining notes are on the crystal's structure and ground state.", "r²SCAN puts the magnetic metals Cr, Fe and Co too low in energy beside many of their compounds, so one that has been made can seem unstable, most of all where that element is among its competing phases.", "r²SCAN can give a metal moments that are too large, or that the real one lacks, and can choose the wrong order."], "caution": "Some of these results are doubtful; see the notes after them.", "structure": {"cell": {"a": 5.032, "c": 2.942}, "sites": [["Y", "1a", 0, 0, 0], ["Co", "3g", 0.5, 0, 0.5], ["B", "2c", "1/3", "2/3", 0]], "relaxed_in": "r²SCAN", "starting_structure": "a measured one from the Crystallography Open Database"}, "values": {"sites": {"Y": {"Vzz_1e21_V_per_m2": 15.8, "asymmetry": 0.0}, "Co": {"Vzz_1e21_V_per_m2": 3.92, "asymmetry": 0.87, "isotope": "59Co", "quadrupole_coupling_size_MHz": 39.8, "highest_NQR_line_MHz": 7.83}, "B": {"Vzz_1e21_V_per_m2": -0.22, "asymmetry": 0.15, "Vzz_axis": "along c", "isotope": "11B", "quadrupole_coupling_size_MHz": 0.216, "highest_NQR_line_MHz": 0.109}}}, "ground_state": {"method": "r²SCAN", "program": "dft", "energy_above_hull_meV_per_atom": 34, "magnetic_order": "antiferromagnetic"}, "notes_on_the_results": {"notes": ["By Löwdin's projections, B's p orbital along the axis of Vzz holds 0.92 electrons, and the two across it 0.92 each on average. These counts move charge from anions to cations, so they compare only between sites with like neighbours, and to about 0.03 electron. In our tests an imbalance of under 0.2 electron followed the gradient poorly.", "At Y and Co, a coarser mesh of k-points may change the gradient by up to a quarter, or by 0.04 × 10²¹ V/m² where it is small.", "The gradients are those of the magnetic state, whose order, uneven filling of the orbitals or slight distortion can give a site a gradient or an asymmetry that the structure's symmetry forbids. Where it makes a site's atoms differ, the largest is given. Vzz runs from +3.78 to +3.92 at Co. An NQR line leaves out the hyperfine field of that order, which would split it.", "Where the asymmetry is near 1, Vzz's sign and axis say little."]}, "run_times": {"this_property": ["r²SCAN single point with electric field gradients, 2 runs (12 atoms, spin-polarised): 27 s (672 k-points) and 49 s (1,350 k-points) on 16 vCPUs (AMD EPYC).", "r²SCAN single point (12 atoms, 850 k-points, spin-polarised): 47 s on 16 vCPUs (AMD EPYC).", "Together these used 33 vCPU-minutes."]}}